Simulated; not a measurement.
{"formula": "CrMnCoGe", "space_group": "F-43m", "property": "optical response and colour of a metal", "method": {"name": "r²SCAN", "program": "dft", "known_error": "In our tests on 21 metals, its reflectance near 633 nm missed the measured one by 4 percentage points in the median, but by 19 to 28 in copper, TiN and AuAl₂, and in an earlier test by 38 in VN."}, "notes": ["The spectrum is that of independent particles, without local fields or spin–orbit coupling. The free electrons' damping isn't calculated, but taken as 0.1 eV. The transitions between bands are smeared by 0.1 eV, and their lifetimes, which would smooth peaks and dips, are left out.", "A reflectance is a flat surface's at normal incidence, and the colour is that of its mirror reflection in daylight. They and ε are means over polarisations. The film is free-standing and has that mean ε, and the sunlight is AM1.5G. The sphere is far smaller than the wavelength, and a value for a range is a mean over photon energy. The dip is the lowest clear local minimum from 390 to 750 nm, and its place is only rough.", "These are the figures of the magnetic order that is given, and can change much with that order. The plasma energy and colour can be far off if the moments are false.", "The lowest plasmon is taken as the first energy at which ε₁ rises through zero with an ε₂ under 2, or under 5 if that zero is sharp. The strongest peak of energy loss can lie far higher. Over 8 eV ε₁ often grazes zero, so the plasmon can be many eV wide, and another zero could have counted. Its energy hasn't been tested against measurement.", "The remaining notes are on the crystal's structure and ground state.", "r²SCAN can give a metal moments that are too large, or that the real one lacks, and can choose the wrong order."], "structure": {"cell": {"a": 5.872}, "sites": [["Cr", "4a", 0, 0, 0], ["Mn", "4c", 0.25, 0.25, 0.25], ["Co", "4b", 0.5, 0.5, 0.5], ["Ge", "4d", 0.75, 0.75, 0.75]], "relaxed_in": "r²SCAN", "starting_structure": "a calculated one from the Open Quantum Materials Database"}, "values": {"unscreened_plasma_energy_of_free_electrons_eV": 2.68, "lowest_plasmon_eV": 18.32, "interband_onset_eV": null, "reflectance_percent": {"450 nm": 46, "550 nm": 53, "633 nm": 46, "650 nm": 46}, "permittivity_at_633_nm": {"ε1": 19, "ε2": 16}, "dip_in_reflectance": {"wavelength_nm": 450, "reflectance_percent": 46}, "interband_ε2": {"0.5 eV": 20, "0.75 eV": 13, "1 eV": 10, "1.25 eV": 10, "1.5 eV": 15, "2 eV": 16, "3 eV": 20, "5 eV": 9.7}, "colour_CIELAB": {"L*": 77, "a*": -8, "b*": 3, "C*": 9}, "sunlight_absorbed_by_an_opaque_piece_percent": 53, "daylight_through_a_10_nm_film_percent": 18, "absorption_of_a_small_sphere_in_water_um2_per_um3": {"400 to 700 nm": 7.9, "700 to 1350 nm": 3.1}, "mean_interband_ε2_from_800_to_2500_nm": 13}, "ground_state": {"method": "r²SCAN", "program": "dft", "energy_above_hull_meV_per_atom": 0, "magnetic_order": "ferrimagnetic"}, "notes_on_the_results": {"notes": ["The mean ε₁ first rises through zero at 0.57 eV, but with an ε₂ of 21 that is too damped to count as a plasmon. The lowest zero that is sharp, or has little loss, is the plasmon at 18.32 eV.", "Up to 8 eV, the mean ε₂ of the transitions between bands has local peaks of 30 at 2.4 eV, 26 at 3.3 eV and 9.2 at 6.2 eV. It is already over 1 at 0.3 eV, the lowest energy that is looked at, so no onset is given. A clear window, in which it stays under 1 just above the plasmon, is looked for only where the plasmon lies under 5 eV.", "The absorption of a small sphere of it in water has no strong, clear peak between 0.5 and 5 eV, but rises to 52 μm² per μm³ by 5 eV. The sphere's plasmon needs ε₁ near −3.5 and a small ε₂."]}, "run_times": {"this_property": ["r²SCAN single point with independent-particle optics (4 atoms, 16×16×16 k-mesh, 64 bands, k·p interpolation between the k-points, spin-polarised): 90 s on 4 vCPUs (AMD EPYC)."]}}